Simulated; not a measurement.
{"formula": "CsScSn2F8", "space_group": "P-1", "property": "electric field gradients and quadrupole couplings", "method": {"name": "r²SCAN", "program": "dft", "known_error": "In our tests on 74 crystals, 83 quadrupole couplings of various elements lay typically 10% from the measured ones, and within 25% four times in five, though small ones can be far off."}, "notes": ["The gradients are for atoms at rest. Vzz is the tensor's principal value of largest size. A coupling is the size of eQVzz/h, for the isotope's tabulated quadrupole moment Q (Stone, IAEA, INDC(NDS)-0833, 2021). A site's number counts its element's sites in the structure's order.", "Spin–orbit coupling is left out, which can move the gradients at and beside Sn. In our tests it moved some heavy elements' by next to nothing, and Bi's in Bi₂Se₃ by over half.", "The remaining notes are on the crystal's structure and ground state.", "The gap of a halide in r²SCAN is typically 25 to 35% too narrow, by our tests."], "caution": "Some of these results are doubtful; see the notes after them.", "structure": {"cell": {"a": 5.506, "b": 5.266, "c": 8.024, "alpha": 85.87, "beta": 92.4, "gamma": 84.2}, "sites": [["Cs", "1a", 0, 0, 0], ["Sc", "1b", 0, 0, 0.5], ["Sn", "2i", 0.4579, 0.4872, 0.289], ["F", "2i", 0.0946, 0.7115, 0.3565], ["F", "2i", 0.2534, 0.8592, 0.6839], ["F", "2i", 0.2568, 0.1908, 0.3835], ["F", "2i", 0.293, 0.4191, 0.0708]], "relaxed_in": "r²SCAN", "starting_structure": "a calculated one from the Alexandria database"}, "values": {"sites": {"Cs": {"Vzz_1e21_V_per_m2": 10.7, "asymmetry": 0.56, "isotope": "133Cs", "quadrupole_coupling_size_MHz": 0.886, "highest_NQR_line_MHz": 0.184}, "Sc": {"Vzz_1e21_V_per_m2": -1.65, "asymmetry": 0.87, "Vzz_axis": "at 17° to its shortest bond (to F)", "isotope": "45Sc", "quadrupole_coupling_size_MHz": 8.79, "highest_NQR_line_MHz": 1.73}, "Sn": {"Vzz_1e21_V_per_m2": -25.2, "asymmetry": 0.23}, "F1": {"Vzz_1e21_V_per_m2": 5.0, "asymmetry": 0.26}, "F2": {"Vzz_1e21_V_per_m2": 5.62, "asymmetry": 0.44}, "F3": {"Vzz_1e21_V_per_m2": 9.29, "asymmetry": 0.1}, "F4": {"Vzz_1e21_V_per_m2": 8.67, "asymmetry": 0.29}}}, "ground_state": {"method": "r²SCAN", "program": "dft", "energy_above_hull_meV_per_atom": 46, "magnetic_order": "none"}, "notes_on_the_results": {"notes": ["Where the asymmetry is near 1, Vzz's sign and axis say little.", "The remaining notes are on the crystal's structure and ground state.", "The crystal's relaxation moved far from the starting structure."]}, "run_times": {"this_property": ["r²SCAN single point with electric field gradients (12 atoms, 168 k-points): 13 s on 16 vCPUs (Intel Xeon)."]}}